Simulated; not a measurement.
{"formula": "K2CaUTe4", "space_group": "P2/m", "property": "Bader charges", "method": {"name": "r²SCAN+rVV10, with Bader's analysis of the density", "program": "our DFT code", "known_error": "In our tests on over 100 crystals, our DFT code's and VASP's mean charges of an element differed by 0.01 e in the median, and by about 0.3 e at most, in perchlorates, where our DFT code's match a calculation with all the electrons."}, "notes": ["A Bader charge is not an oxidation state: in a salt it's usually smaller, and in an alloy it also counts how the atoms share the space.", "Our own script averages the atoms' charges, and gives any maximum of the density on a bond between two like atoms of a non-metal or metalloid to those atoms.", "The values leave out spin–orbit coupling.", "The remaining notes are on the crystal's structure and ground state.", "A partly filled 5f shell has several states in r²SCAN, and a calculation can end in one that is up to 0.1 eV per atom above the lowest, with another gap and another ranking of the magnetic orders.", "The ground state's moments on uranium are the spins alone, without the orbital moments that spin–orbit coupling brings. The real moments on uranium, and their order, may be quite different, or they may vanish.", "With moments on an open 5f shell, the gap in r²SCAN+rVV10 was typically one to two thirds of HSE06's in our tests, both without spin–orbit coupling, which may narrow them.", "r²SCAN+rVV10 can choose the wrong magnetic order, or give one to a crystal that really has none."], "values": {"mean_charges_e": {"K": 0.79, "Ca": 1.47, "U": 1.82, "Te": -1.22}, "mean_basin_volumes_Å3": {"K": 22.5, "Ca": 14.9, "U": 23.2, "Te": 51.3}}, "structure": {"cell": {"a": 7.811, "b": 4.585, "c": 8.465, "beta": 107.98}, "sites": [["K", "1a", 0, 0, 0], ["K", "1e", 0.5, 0.5, 0], ["Ca", "1f", 0, 0.5, 0.5], ["U", "1g", 0.5, 0, 0.5], ["Te", "2m", 0.2503, 0, 0.7122], ["Te", "2n", 0.2696, 0.5, 0.2869]], "relaxed_in": "r²SCAN+rVV10", "starting_structure": "a calculated one from the Alexandria database"}, "ground_state": {"method": "r²SCAN+rVV10", "program": "our DFT code", "energy_above_hull_meV_per_atom": 0, "magnetic_order": "antiferromagnetic"}, "run_times": {"this_property": ["Our DFT code, r²SCAN+rVV10 single point with Bader charges (16 atoms, 160 k-points, spin-polarised): 23 min on 16 vCPUs (Intel Xeon)."]}}